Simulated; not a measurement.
{"formula": "K2LiRuF6", "space_group": "I4/mmm", "property": "band gap", "method": {"name": "HSE06, without phonons or spin–orbit coupling", "program": "dft", "known_error": "In our one test on a magnet of a 4d or 5d metal HSE06's gap was about 2 eV wider than the measured one, and in 44 magnetic insulators of 3d metals it missed by 0.7 eV on average."}, "notes": ["Whether the gap is direct is judged in the zone of the magnetic cell, which is twice as large as the crystal's primitive cell and folds its bands.", "Excitations within a partly filled d shell can absorb light far below this gap.", "An atomic sphere holds only a third to three quarters of a 4d or 5d ion's spin.", "The remaining notes are on the crystal's structure and ground state.", "r²SCAN can choose the wrong magnetic order, or give one to a crystal that really has none."], "caution": "The crystal's structure or ground state is in some doubt; see the notes after the results.", "structure": {"cell": {"a": 5.657, "c": 8.152}, "sites": [["K", "4d", 0, 0.5, 0.25], ["Li", "2a", 0, 0, 0], ["Ru", "2b", 0, 0, 0.5], ["F", "4e", 0, 0, 0.2492], ["F", "8h", 0.2527, 0.2527, 0]], "relaxed_in": "r²SCAN", "starting_structure": "a calculated one from the Open Quantum Materials Database"}, "values": {"band_gap_eV": 2.63, "gap_type": "indirect, but nearly direct", "least_direct_gap_eV": 2.65, "sizes_of_the_largest_moments_within_atomic_spheres_μB": {"Ru": 0.65}}, "ground_state": {"method": "r²SCAN", "program": "dft", "energy_above_hull_meV_per_atom": 0, "band_gap_eV": 0.78, "magnetic_order": "antiferromagnetic"}, "notes_on_the_results": {"notes": ["The remaining notes are on the crystal's structure and ground state.", "The crystal's relaxation began in space group I4/m with 10 atoms in the primitive cell, and ended within 0.03 Å of the higher symmetry of space group I4/mmm.", "The ground state leaves out spin–orbit coupling, which is strong on Ru, and can change or remove the moments, and with them the order and any gap."]}, "run_times": {"this_property": ["HSE06 single point with band energies (20 atoms, 30 k-points, bands at 7 k-points, spin-polarised): 24 s on 16 vCPUs (AMD EPYC)."]}}